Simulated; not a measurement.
{"step": "SiH3I* → SiH2I* + H*", "face": "TaSi₂(10-12)", "about": "Part of a network of reactions for the thermal atomic layer deposition of TaSi2 on itself. The slab was cut from the crystal at rev-vdW-DF2's lattice (a = 4.800, c = 6.586 Å), and is 7.6 Å thick, with its lowest 52% of atoms held and Si outermost. In rev-vdW-DF2 it had the lowest surface energy of 24 endings of 6 low-index faces that aren't polar, each in its smallest cell, at chemical potentials midway between those of the film's equilibria with its two neighbouring solids. In rev-vdW-DF2's tests of this slab with Cl, CO and an adatom, a finer k-mesh than the energies' moved an energy of adsorption by up to 0.009 eV (0.6%), a wider cell (where the site was the same) by 0.01 eV (0.7%), and more held layers by 0.06 eV (3.8%), where the percentages are of those energies' mean size.", "method": "Plane-wave PAW DFT in our DFT code. rev-vdW-DF2 made the structures and vibrations, from starts that learned potentials proposed, and r²SCAN+rVV10, optB88-vdW and RPBE are single points on those structures. optB88-vdW is close kin to rev-vdW-DF2, so their agreement shows little, and RPBE has no dispersion, so it binds large fragments too weakly. A star marks what is adsorbed. Each fragment is alone in its cell on a clean face, where a film that grows is crowded and rough. Energies are electronic, with no zero-point energy unless they say so. The slab is Ta27Si60, with its lowest 45 atoms held, in a cell of 1.53 nm² by 25 Å, with a dipole correction. Its k-mesh is 2×2 shifted for structures and 3×3 shifted for energies, which are extrapolated from a Gaussian smearing of 0.2 eV. Each energy had a search for lower electronic states. rev-vdW-DF2's also tested for a magnet, and the other methods have spin only where it found one. Wavenumbers are with the slab held still, so by the reduced mass the stretch of a bond to one of its atoms is too low, by up to about half where that atom is much the lighter. Reactants and products are each at their lowest found, and apart, from runs that aren't among those timed here. For a metal complex that any cycle doses, a whole silane, H2, O2, O3 and N2O, that is only among the forms in which it lands from the gas. Free molecules and solids were relaxed in rev-vdW-DF2 too, in cells and meshes of their own, and each method has one cutoff for them and the slab. Atoms count as bonded within 1.22 times the sum of their covalent radii plus 0.1 Å, and hollows of different stacking aren't told apart.", "search": "The learned potential PET-MAD began 18 scans and 40 guesses with the bonds half made, and refined the lowest. Another learned potential climbed from 32 copies of the lowest tops. DFT tried 3 of the lowest paths, and a lower one may exist. Moves between sites and conformers are taken to be faster than the step. One calculator jumped between all these structures, which is the likely cause of any warning on its trajectory's energy.", "known_errors": ["Against 15 barriers of small molecules on Ru, Rh, Ir and NiAl, derived from measurements (three are those of functionals that match molecular beams, one of them RPBE), the mean absolute error was 0.41 eV (46% of the mean size) in rev-vdW-DF2, 0.50 (55%) in r²SCAN+rVV10, 0.35 (39%) in optB88-vdW and 0.16 (18%) in RPBE. On average rev-vdW-DF2 put the 7 from the gas 0.56 eV (77%) too low, the 5 splittings on the surface 0.29 eV (31%) too low and the 3 recombinations 0.28 eV (22%) too high. In rev-vdW-DF2, 29 differences between them of over 0.2 eV (0.87 on average) were 58% off, and 86% had the right sign. So rev-vdW-DF2 missed our pass mark (0.2 eV and 25%, with differences under 50% off and 85% right in sign). RPBE met it. Trends between faces are barely tested. No measured case had a halogen, a precursor or a large ligand, or was on Mo or a silicide.", "A random 162 steps were searched again on PET-MAD alone, about three times as hard and from another seed. In rev-vdW-DF2 its top was over 0.1 eV lower (about 14% of a typical barrier) in 24, and that much higher in 11. Only 10 of the lower ones were converged saddles that lead to the products, and those were at most 0.5 eV lower.", "As a test of the program alone, VASP made r²SCAN+rVV10 single points on the same structures for 1099 steps of smaller fragments without spin. Its barriers differed from our DFT code's by a mean 0.004 eV (0.6% of their mean size), and by at most 0.03."], "outcome": "The top is a saddle that was converged on DFT's forces, with a negative curvature along its mode. DFT relaxations from its two sides gave the structures before and after it. Those could stop at 0.05 eV/Å, so either may be a shelf and no true minimum. The saddle's mode hardly changes the reacting Si–H distance, so it's mainly another motion, such as a turn, a slide or an approach to the slab.", "top_above_the_reactants_eV": {"rev-vdW-DF2": 0.09, "r²SCAN+rVV10": 0.1, "optB88-vdW": 0.06, "RPBE": -0.03, "range": "0.13 eV, of values near zero (0.04 eV without RPBE)"}, "top_above_the_free_molecule_eV": {"rev-vdW-DF2": -0.33, "r²SCAN+rVV10": -0.33, "optB88-vdW": -0.38, "RPBE": 0.26, "range": "0.64 eV, 197% of their mean size (0.05 eV without RPBE)", "signs": "differ, but only by RPBE's"}, "reaction_energy_eV": {"rev-vdW-DF2": -1.06, "r²SCAN+rVV10": -1.21, "optB88-vdW": -0.96, "RPBE": -0.87, "range": "0.34 eV, 33% of their mean size (0.25 eV without RPBE)", "signs": "agree"}, "rates": {"about": "By transition-state theory, at kT/h over the highest in free energy of the top and the two sides, with no tunnelling, diffusion or count of equivalent paths. Where two fragments meet, a constant is per site, and is to be multiplied by both coverages. The adsorbate's atoms vibrate harmonically on a rigid slab, with imaginary modes and those under 50 cm⁻¹ raised to that, which understates the entropy of what is loosely bound.", "°C": [200, 300, 400], "forward": {"rev-vdW-DF2_zero_point_change_to_the_top_eV": -0.01, "rev-vdW-DF2_prefactor_over_the_top_at_300_°C_per_s": "1.1e+12", "log10_rate_constant_per_s": {"rev-vdW-DF2": [11.2, 11.4, 11.5], "r²SCAN+rVV10": [11.1, 11.3, 11.4], "optB88-vdW": [11.6, 11.6, 11.7], "RPBE": [12.5, 12.4, 12.3], "range": [1.4, 1.1, 0.9], "range_without_RPBE": [0.5, 0.3, 0.3]}}, "backward": {"rev-vdW-DF2_zero_point_change_to_the_top_eV": 0.02, "rev-vdW-DF2_prefactor_over_the_top_at_300_°C_per_s": "3.3e+13", "log10_rate_constant_per_s": {"rev-vdW-DF2": [1.1, 3.3, 4.8], "r²SCAN+rVV10": [-0.6, 1.9, 3.7], "optB88-vdW": [2.4, 4.4, 5.8], "RPBE": [4.4, 6.0, 7.2], "range": [5.0, 4.1, 3.5], "range_without_RPBE": [3.0, 2.5, 2.1]}}, "from_the_gas": {"about": "Of an ideal gas that is trapped at every collision, and then either leaves or takes this step, on 15 sites a nm².", "collisions_per_site_and_s_at_10_Pa": [6400.0, 5800.0, 5400.0], "log10_chance_per_collision": {"rev-vdW-DF2": [-0.5, -0.8, -1.1], "r²SCAN+rVV10": [-0.5, -0.9, -1.1], "optB88-vdW": [-0.2, -0.5, -0.8], "RPBE": [-6.6, -6.0, -5.5], "range": [6.4, 5.5, 4.7], "range_without_RPBE": [0.3, 0.4, 0.3]}}}, "in_rev-vdW-DF2": {"apart": {"SiH3I*": "I to 1 Ta", "H*": "H to 1 Si and 1 Ta", "SiH2I*": "Si to 1 Si and 1 Ta; H to 1 Ta"}, "along_the_path": {"before": {"eV_against_the_top_on_the_structures_mesh": -0.1, "parting_Si1–H4_Å": 1.49, "bonded": "no bond to the slab"}, "top": {"eV_against_the_top_on_the_structures_mesh": 0.0, "parting_Si1–H4_Å": 1.51, "bonded": "no bond to the slab"}, "after": {"eV_against_the_top_on_the_structures_mesh": -0.55, "parting_Si1–H4_Å": 2.34, "bonded": "Si to 1 Ta; H to 1 Si and 1 Ta"}}, "at_the_top": {"bonds_to_the_slab_Å": "none, and the nearest contact is 2.52 Å", "own_bonds_Å": {"Si1–H2": 1.49, "Si1–H3": 1.49, "Si1–H4": 1.51, "Si1–I5": 2.46}, "bader_charge_e": -0.02, "bader_charges_e": {"Si1": 2.44, "H2": -0.63, "H3": -0.63, "H4": -0.65, "I5": -0.53}, "work_function_eV": {"clean": 4.94, "with_it": 4.7}, "largest_move_of_a_slab_atom_Å": 0.05, "wavenumbers_cm-1": "12i 10 29 52 64 201 340 541 559 834 863 898 1955 2158 2185", "structure_Å": "Si1 0.00 0.00 3.09; H2 -0.02 1.49 3.16; H3 -0.73 -0.63 4.22; H4 -0.59 -0.45 1.77; I5 2.34 -0.77 3.13"}}, "notes": ["SiH3I* is taken as it lands from the gas, with no full bond from its Si to the slab. A form with one may be much lower, and may be the one in which it lands on another face.", "In RPBE the reactant lies above the free molecule at this structure, so that method's rates here mean little.", "In RPBE the top lies below the reactants or the products, so the barrier is only the rise to the higher of those."], "doubts": ["Some of these results are doubtful; see the notes after them."], "notes_on_the_results": {"doubts": ["On PET-MAD the molecule broke as it landed in 10 of 40 tries, so it probably also has a faster way to split than this one."]}, "run_times": ["a search for a fragment's poses with the learned potential PET-MAD (92 atoms): 354 s on 16 vCPUs (AMD EPYC).", "a search for a step's saddles with the learned potential PET-MAD (92 atoms): 2,284 s on 16 vCPUs (AMD EPYC).", "rev-vdW-DF2 search for a saddle and its ends in our DFT code, with the learned potential PET-MAD choosing the steps, 2 runs (92 atoms): 780 to 3,542 s each on 16 vCPUs (AMD EPYC).", "rev-vdW-DF2 relaxation of a slab in our DFT code (87 atoms): 36 s on 16 vCPUs (AMD EPYC).", "rev-vdW-DF2 single point on a slab in our DFT code, with a search for lower electronic states, 3 runs (87 to 92 atoms): 24 to 558 s each on 16 vCPUs (AMD EPYC).", "r²SCAN+rVV10 single point on a slab in our DFT code, with a search for lower electronic states, 2 runs (87 to 92 atoms): 135 to 182 s each on 16 vCPUs (AMD EPYC).", "optB88-vdW single point on a slab in our DFT code, with a search for lower electronic states, 2 runs (87 to 92 atoms): 43 to 124 s each on 16 vCPUs (AMD EPYC).", "RPBE single point on a slab in our DFT code, with a search for lower electronic states, 2 runs (87 to 92 atoms): 48 to 77 s each on 16 vCPUs (AMD EPYC).", "searches for saddles and their ends with a learned potential, and not DFT (92 atoms): 23 s on one shared H100.", "rev-vdW-DF2 force constants of an adsorbate by finite differences in our DFT code (92 atoms): 1,078 s on 16 vCPUs (AMD EPYC)."]}